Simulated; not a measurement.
{"formula": "C28H26CuN4O6", "space_group": "P-1", "property": "band gap", "method": {"name": "HSE06, without phonons or spin–orbit coupling", "program": "dft", "known_error": "In our tests on nine magnetic oxides of copper, HSE06's gap was always wider than the measured one, by 1.4 eV on average."}, "notes": ["The least direct gap is taken within one spin.", "HSE06's band edges were sought on its k-mesh, at points where the ground state's bands lie at or near their edges, and where its own levels pointed to a narrower gap. So a place that symmetry doesn't fix is usually taken from those bands, and is only rough.", "Excitations within a partly filled d shell can absorb light far below this gap.", "Coordinates of k are in the reciprocal axes of the conventional cell.", "The remaining notes are on the crystal's structure and ground state.", "r²SCAN binds monovalent Cu in oxides too weakly against divalent Cu and the metal, by about 0.1 eV for each Cu atom in our test against measurement. So it makes Cu₂O unstable against CuO and Cu, though the real one is stable.", "r²SCAN+rVV10 can choose the wrong magnetic order, or give one to a crystal that really has none."], "caution": "The crystal's structure or ground state is in some doubt; see the notes after the results.", "structure": {"cell": {"a": 7.737, "b": 8.908, "c": 9.396, "alpha": 72.68, "beta": 77.29, "gamma": 81.19}, "sites": [["N", "2i", 0.2425, 0.0656, 0.8923], ["N", "2i", 0.2402, 0.8094, 0.3025], ["H", "2i", 0.0134, 0.3485, 0.7066], ["H", "2i", 0.092, 0.1799, 0.3114], ["H", "2i", 0.0515, 0.5522, 0.847], ["H", "2i", 0.1933, 0.758, 0.2365], ["H", "2i", 0.2348, 0.6565, 0.745], ["H", "2i", 0.2596, 0.4943, 0.9098], ["H", "2i", 0.2596, 0.9556, 0.7236], ["H", "2i", 0.2521, 0.1872, 0.0453], ["H", "2i", 0.2897, 0.4729, 0.609], ["H", "2i", 0.3747, 0.3095, 0.2114], ["H", "2i", 0.471, 0.4585, 0.3594], ["H", "2i", 0.4436, 0.7335, 0.0702], ["H", "2i", 0.4359, 0.9802, 0.4014], ["Cu", "1a", 0, 0, 0], ["C", "2i", 0.0344, 0.2538, 0.5148], ["C", "2i", 0.0912, 0.3358, 0.5992], ["C", "2i", 0.1387, 0.2433, 0.3756], ["C", "2i", 0.1232, 0.7093, 0.9539], ["C", "2i", 0.1391, 0.8162, 0.4416], ["C", "2i", 0.1718, 0.5941, 0.859], ["C", "2i", 0.2487, 0.4076, 0.5435], ["C", "2i", 0.2953, 0.3161, 0.3204], ["C", "2i", 0.3302, 0.0221, 0.7682], ["C", "2i", 0.326, 0.153, 0.9461], ["C", "2i", 0.3503, 0.3991, 0.404], ["C", "2i", 0.4118, 0.8516, 0.2455], ["C", "2i", 0.5006, 0.0593, 0.6969], ["C", "2i", 0.4945, 0.197, 0.8815], ["O", "2i", 0.0316, 0.8373, 0.8966], ["O", "2i", 0.1729, 0.6795, 0.0774], ["O", "2i", 0.1914, 0.8718, 0.5272]], "relaxed_in": "r²SCAN+rVV10", "starting_structure": "a measured one from the Crystallography Open Database"}, "values": {"band_gap_eV": 4.06, "gap_type": "between opposite spins", "valence_top_at": "zone-boundary point k = (0.5, 0, 0.5)", "conduction_bottom_at": "zone-boundary point k = (0.5, 0.5, 0.5)", "least_direct_gap_eV": 4.15, "least_direct_gap_at": "near k = (0.33, 0.33, 0.5)", "sizes_of_the_largest_moments_within_atomic_spheres_μB": {"Cu": 0.71}}, "ground_state": {"method": "r²SCAN+rVV10", "program": "dft", "energy_above_hull_meV_per_atom": 180, "band_gap_eV": 1.81, "magnetic_order": "ferromagnetic", "kind_of_order_is_decided_in_this_method": false}, "notes_on_the_results": {"notes": ["The valence top is in the majority spin, and the conduction bottom in the other.", "The remaining notes are on the crystal's structure and ground state.", "Its volume ends 7% smaller than in the measured structure from which it began. The calculation leaves out thermal and zero-point expansion.", "The magnetic order is undecided, since the lowest states are too close to rank with confidence. The spins lie 7.7 Å or more apart and hardly couple, so they would be paramagnetic at all but the lowest temperatures."]}, "run_times": {"this_property": ["HSE06 single point with band energies (65 atoms, 12 k-points, bands at 7 k-points, spin-polarised): 2.0 min on 32 vCPUs (Intel Xeon)."]}}